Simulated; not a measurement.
{"formula": "Ba2SrHf2O7", "space_group": "I4/mmm", "property": "Seebeck coefficient against doping and temperature", "of": {"carriers": "holes"}, "method": {"name": "Boltzmann equation at a constant relaxation time, on HSE06's bands with spin–orbit coupling, as our own script fitted them to its levels and r²SCAN's", "program": "The DFT code and BoltzTraP2 26.3.1", "known_error": "In our only tests with gaps over 1 eV in r²SCAN, on three oxides and TiCoSb, whose gaps reach 2.2 eV, it fell short of all 14 measured coefficients, typically by a third. Our checks add no k-points between the lines that a note describes, so a value can occasionally be off by several times what they show, above all where many bands cross near an edge, as in a supercell."}, "notes": ["Each mass is that of one parabolic band with as many holes and the same conductivity or Seebeck coefficient.", "The values without an axis are for grains of all orientations side by side.", "While one sign of carrier conducts, the coefficient depends on how the relaxation time changes with energy, and not on its length. The second set of values has scattering in proportion to the density of states, which in doped crystals missed measurements by more, nearly always falling short, and sometimes had the wrong sign.", "Doping only moves the Fermi level in the static crystal's bands, which is crude at 10²¹ per cm³. Phonon drag and polarons are left out, and whether the crystal can be so doped or so heated isn't calculated.", "The remaining notes are on the crystal's structure and ground state.", "The gap in r²SCAN is typically 20 to 30% too narrow, by our tests."], "caution": "Some of these results are doubtful; see the notes after them.", "values": {"net_doping_per_cm3": [1e+18, 1e+19, 1e+20, 1e+21], "seebeck_coefficient_microvolt_per_K": {"300 K": [761, 563, 368, 189], "600 K": [842, 643, 445, 249], "900 K": [876, 678, 479, 281]}, "seebeck_coefficient_with_scattering_by_density_of_states_microvolt_per_K": {"300 K": [651, 453, 261, 122], "600 K": [793, 595, 398, 216], "900 K": [845, 646, 448, 254]}, "seebeck_coefficient_by_axis_microvolt_per_K": {"a": {"300 K": [773, 575, 380, 196], "600 K": [848, 650, 452, 255], "900 K": [886, 688, 489, 291]}, "c": {"300 K": [744, 546, 351, 177], "600 K": [831, 633, 435, 240], "900 K": [858, 660, 462, 263]}}, "conductivity_over_relaxation_time_1e18_per_ohm_m_s": {"300 K": [0.0082, 0.082, 0.8, 7.1], "600 K": [0.0065, 0.065, 0.65, 6.3], "900 K": [0.0059, 0.059, 0.59, 5.8]}, "conductivity_over_relaxation_time_by_axis_1e18_per_ohm_m_s": {"a": {"300 K": [0.0072, 0.071, 0.7, 6.5], "600 K": [0.0061, 0.061, 0.61, 5.9], "900 K": [0.0057, 0.057, 0.57, 5.6]}, "c": {"300 K": [0.01, 0.1, 1.0, 8.3], "600 K": [0.0074, 0.074, 0.74, 7.0], "900 K": [0.0063, 0.063, 0.63, 6.1]}}, "fermi_level_below_the_valence_band_top_eV": {"300 K": [-0.16, -0.1, -0.04, 0.03], "600 K": [-0.38, -0.26, -0.14, -0.02], "900 K": [-0.62, -0.44, -0.26, -0.08]}, "conductivity_mass_in_electron_masses": {"300 K": [3.4, 3.4, 3.5, 4.0], "600 K": [4.3, 4.3, 4.3, 4.5], "900 K": [4.8, 4.8, 4.8, 4.9]}, "seebeck_mass_in_electron_masses": {"300 K": [7.9, 7.9, 8.1, 8.7], "600 K": [7.4, 7.4, 7.4, 7.3], "900 K": [6.5, 6.5, 6.4, 6.3]}, "highest_power_factor_over_relaxation_time_1e10_W_per_m_K2_s": {"300 K": 25, "600 K": 39, "900 K": 46}, "doping_at_that_power_factor_per_cm3": {"300 K": 1e+21, "600 K": 1e+21, "900 K": 1e+21}, "seebeck_coefficient_at_that_power_factor_microvolt_per_K": {"300 K": 189, "600 K": 249, "900 K": 281}, "gap_of_these_bands_eV": 5.17}, "structure": {"cell": {"a": 4.145, "c": 21.689}, "sites": [["Ba", "4e", 0, 0, 0.1856], ["Sr", "2a", 0, 0, 0], ["Hf", "4e", 0, 0, 0.4048], ["O", "2b", 0, 0, 0.5], ["O", "4e", 0, 0, 0.3082], ["O", "8g", 0, 0.5, 0.093]], "relaxed_in": "r²SCAN", "starting_structure": "a calculated one from the Alexandria database"}, "ground_state": {"method": "r²SCAN", "program": "dft", "energy_above_hull_meV_per_atom": 36, "magnetic_order": "none"}, "notes_on_the_results": {"notes": ["The bands are r²SCAN's, corrected by a fit to HSE06's own levels at 36 k-points. Near the edges the fit misses a point that is left out of it by about 4 meV, on average.", "The bands have a gap of 5.17 eV, against a gap of 4.16 eV in r²SCAN with spin–orbit coupling.", "Within 0.3 eV of their top, the valence bands have maxima at the zone-boundary point k = (0.5, 0.5, 0) (2 valleys), at the zone-boundary point k = (0.5, 0, 0.5) (4 valleys, 0.04 eV lower), at a point near k = (0.15, 0, 0) (4 valleys, 0.05 eV lower), at the zone-boundary point k = (0, 0, 1) (one valley, 0.10 eV lower) and further off at other points. Here k is in the reciprocal axes of the conventional cell. Valleys with a barrier of under 15 meV between them count as one. Where two bands cross, the interpolation can make the crossing look like a valley.", "The sums count the calculated bands' states within 1.2 eV of the band edges, with BoltzTraP2's limit on the Fermi function's argument (fd._FD_XMAX) set to 60. For the second set, our script finds the mean squared velocity at each energy in bins of 0.005 meV, on up to eight randomly shifted k-meshes.", "BoltzTraP2 interpolated the bands from 390 k-points that symmetry leaves distinct, and misses further points near the edges by about 1 meV. The crystal's lattice planes lie up to 10.8 Å apart, so each k-point near a band edge was put on a line of 12 across the zone, at right angles to those planes. As a check, the sums were repeated with lines of half as many, and with a Fourier series that is smoother from one line to the next, each time with other random shifts. That changes the given tables of Seebeck coefficients and conductivities by 2% or less, with a coefficient's size taken as at least 86 μV/K and at most 500.", "The highest power factor is sought among the dopings of 10¹⁷ to 10²¹ per cm³ that give the coefficient the carriers' own sign, and leave the Fermi level within 0.5 eV of the gap. At 300, 600 and 900 K it is still rising at one of those limits."]}, "run_times": {"this_property": ["r²SCAN+SOC single point with band energies, 5 runs (12 atoms, 64 k-points): from 10 s (bands at 16 k-points) to 21 s (bands at 65 k-points) on 16 vCPUs (AMD EPYC), summing to 72 s.", "r²SCAN+SOC single point with band energies (12 atoms, 64 k-points, bands at 6 k-points): 18 s on 4 vCPUs (Intel Xeon).", "Gaussian-process model of a hybrid's correction to the bands, 3 runs: 1 to 2 s each on 4 vCPUs (Intel Xeon), summing to 5 s.", "HSE06+SOC single point with band energies, 2 runs (12 atoms, 25 k-points, light settings): 57 s (bands at 12 k-points) and 76 s (bands at 18 k-points) on 16 vCPUs (AMD EPYC).", "r²SCAN+SOC single point with band energies, 3 runs (12 atoms, 64 k-points): from 34 s to 37 s (both of those: bands at 80 k-points) on 16 vCPUs (Intel Xeon), summing to 1.8 min.", "BoltzTraP2, band interpolation and Boltzmann transport, 3 runs (12 atoms, 16 bands): from 24 s (390 irreducible k-points) to 30 s (211 irreducible k-points) on 4 vCPUs (AMD EPYC), summing to 81 s.", "BoltzTraP2, band interpolation and search for valleys (12 atoms, 16 bands, 157 irreducible k-points): 5 s on 4 vCPUs (AMD EPYC).", "Together these used 90 vCPU-minutes."]}}